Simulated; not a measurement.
{"formula": "CsTlMgBr6", "space_group": "P312", "property": "relaxed structure and formation energy", "method": {"name": "r²SCAN+rVV10", "program": "dft"}, "notes": ["A learned potential took the relaxation's first steps, and DFT finished it. No distortion of lower symmetry was looked for, except any that an order of spins or orbitals brings, so the crystal may be unstable against one.", "The values with spin–orbit coupling rest on a further run, with no atom moved. All the others leave it out.", "The hull is built from a list of measured and predicted phases of these elements, in the same method. Most of those were relaxed by a learned potential and then loosely by DFT, which in a few left the potential's cell as it was.", "Without spin–orbit coupling, which lowers free atoms of Tl, Pb, Bi and Po, the cohesive energy is too high.", "The formation energy is relative to bcc Cs, hcp Tl, hcp Mg and solid Br₂.", "Our list of phases has no other structure of this formula, so none was compared.", "The gap of a halide in r²SCAN+rVV10 is typically 25 to 35% too narrow, by our tests.", "With spin–orbit coupling a gap in r²SCAN+rVV10 is usually too narrow, so it needn't be nearer the real one than the gap without."], "structure": {"cell": {"a": 6.959, "c": 8.138}, "sites": [["Cs", "1a", 0, 0, 0], ["Tl", "1d", "1/3", "2/3", 0.5], ["Mg", "1f", "2/3", "1/3", 0.5], ["Br", "6l", 0.3705, 0.0101, 0.307]], "relaxed_in": "r²SCAN+rVV10", "before_relaxation": {"source": "a calculated one from the Alexandria database", "space_group": "P312", "cell": {"a": 7.148, "c": 8.194}, "sites": [["Cs", "1a", 0, 0, 0], ["Tl", "1d", "1/3", "2/3", 0.5], ["Mg", "1f", "2/3", "1/3", 0.5], ["Br", "6l", 0.3808, 0.0113, 0.3051]]}}, "values": {"formation_energy_eV_per_atom": -1.276, "energy_above_hull_meV_per_atom": 47, "cohesive_energy_eV_per_atom": 2.81, "band_gap_eV": 2.13, "gap_is_direct": true, "least_direct_gap_eV": 2.13, "density_g_per_cm3": 4.09, "volume_Å3_per_atom": 37.92, "magnetic_order": "none", "formation_energy_with_spin_orbit_eV_per_atom": -1.267, "band_gap_with_spin_orbit_eV": 2.01, "least_direct_gap_with_spin_orbit_eV": 2.01, "dimensions_of_bonding": 3, "is_polar": false, "nearest_neighbours_Å": {"Mg–Br": 2.67, "Tl–Br": 2.76, "Cs–Br": 3.57}, "neighbours": {"Cs": "6 Br at 3.57 Å [CsBr₆ octahedron, angles 76 to 105°]", "Tl": "6 Br at 2.76 Å [TlBr₆ octahedron, angles 83 to 96°]", "Mg": "6 Br at 2.67 Å [MgBr₆ octahedron, angles 86 to 96°]", "Br": "1 Mg at 2.67 Å, 1 Tl at 2.76 Å and 1 Cs at 3.57 Å"}, "lowest_mixture_of_other_formulas": [{"formula": "Cs3Tl2Br9", "space_group": "R-3c", "share_of_atoms": 0.518, "formation_energy_eV_per_atom": -1.289, "structure_is_by_analogy": true}, {"formula": "MgBr2", "space_group": "P-3m1", "share_of_atoms": 0.333, "formation_energy_eV_per_atom": -1.71, "structure_is_from": "the Materials Project"}, {"formula": "TlBr3", "space_group": "C2/m", "share_of_atoms": 0.148, "formation_energy_eV_per_atom": -0.577, "structure_is_by_analogy": true}], "energy_above_that_mixture_meV_per_atom": 47}, "notes_on_the_results": {"notes": ["Through its 6 Br, Tl shares edges with 3 Mg. Through its 6 Br, Mg shares edges with 3 Tl. That count leaves out Cs.", "No moments survive from a start with parallel spins.", "The band gap is direct, at Γ. The valence bands are as high at A, to within 0.01 eV."], "on_the_method": {"known_error": "On compounds with a large volume per atom in our tests, it missed measured formation enthalpies by 0.06 eV per atom and volumes by 1.7% on average. Its competing phases and elements may have used any of our builds. Put on one zero, their energies agreed within 0.13 meV per atom in nine of ten, but about one magnetic run in fifty ended in another state."}}, "run_times": {"relaxation_and_ground_state": ["The learned potential PET-MAD, first guess at the structure, which DFT may not use (9 atoms): 11 s on 4 vCPUs (AMD EPYC).", "r²SCAN+rVV10 single point, 2 runs (9 atoms): 10 s (3×3×3 k-mesh) and 17 s (48 k-points, spin-polarised) on 4 vCPUs (Intel Xeon).", "r²SCAN+rVV10 relaxation (9 atoms, 48 k-points, 7 steps): 25 s on 4 vCPUs (Intel Xeon).", "r²SCAN+rVV10 relaxation (9 atoms, 150 k-points, 2 steps): 5 s on 16 vCPUs (AMD EPYC).", "r²SCAN+rVV10 single point with band energies, 3 runs (9 atoms, 48 k-points): from 13 s (bands at 12 k-points) to 19 s (bands at 38 k-points) on 4 vCPUs (Intel Xeon), summing to 47 s.", "r²SCAN+rVV10+SOC single point with band energies, 2 runs (9 atoms, 3×3×3 k-mesh): 4 s (with a search for the band edges over many further k-points) and 14 s (bands at 11 k-points) on 16 vCPUs.", "Together these used 13 vCPU-minutes."]}}